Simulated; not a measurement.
{"formula": "NaLiTcO4", "space_group": "Cmcm", "property": "effective masses", "method": {"name": "r²SCAN without spin–orbit coupling or phonons, as the bare bands' conductivity masses, averaged over each edge's carriers at 300 K", "program": "The DFT code and BoltzTraP2 26.3.1"}, "notes": ["A carrier's mass is the harmonic mean over directions.", "The distance to the next band is the least at one k-point, among the states within 0.1 eV of the edge.", "The moments are held in their order, which a real crystal may have lost at 300 K. Another order, even of nearly the same energy, can halve or double a heavy mass.", "Values are capped at 50 mₑ. A heavier mass is only rough, and the interpolation's noise can make it far too light.", "Coordinates of k are in the reciprocal axes of the conventional cell.", "The remaining notes are on the crystal's structure and ground state.", "r²SCAN can choose the wrong magnetic order, or give one to a crystal that really has none."], "caution": "Some of these results are doubtful; see the notes after them.", "structure": {"cell": {"a": 6.134, "b": 9.239, "c": 6.519}, "sites": [["Na", "4a", 0, 0, 0], ["Li", "4c", 0, 0.3534, 0.25], ["Tc", "4c", 0, 0.6453, 0.25], ["O", "8f", 0, 0.2598, 0.5182], ["O", "8g", 0.2184, 0.5164, 0.25]], "relaxed_in": "r²SCAN", "starting_structure": "a calculated one from the Alexandria database"}, "values": {"electron_mass_mₑ": 13, "electron_masses_by_direction_mₑ": {"along b": 8.3, "along a": 12, "along c": 33}, "electron_density_of_states_mass_mₑ": 17, "effective_density_of_conduction_states_at_300_K_per_cm3": 1.8e+21, "conduction_bottom_at": "zone-boundary point k = (0, 1, 0)", "distance_to_the_next_conduction_band_of_its_spin_eV": 0.39, "hole_mass_mₑ": 20, "hole_masses_by_direction_mₑ": {"along a": 7.6, "along b": "over 50", "along c": "over 50"}, "hole_density_of_states_mass_mₑ": 25, "effective_density_of_valence_states_at_300_K_per_cm3": 3.2e+21, "valence_top_at": "zone-boundary point k = (0.5, 0.5, 0.5)", "distance_to_the_next_valence_band_of_its_spin_eV": 2.81}, "ground_state": {"method": "r²SCAN", "program": "dft", "energy_above_hull_meV_per_atom": 52, "magnetic_order": "antiferromagnetic"}, "notes_on_the_results": {"notes": ["Holes, whose edge lies at the zone-boundary point k = (0.5, 0.5, 0.5): 7.57 mₑ along a, 75 along b and 510 along c, with a harmonic mean of 20.3. Their density-of-states mass, with all bands and valleys, is 25.5 mₑ. At the edge's own wavevector, the next band of its spin lies 3.08 eV lower. Among the states within 0.1 eV of the edge, that vertical distance falls to about 2.81 eV.", "The gap of these bands, 0.57 eV, is well under HSE06's, 2.02, but HSE06 can overstate the gaps of such compounds, so either may be the nearer.", "The real crystal may be a metal, without these band edges.", "The remaining notes are on the crystal's structure and ground state.", "Without a U, the gap in r²SCAN of a compound with moments on an open d shell can be several times too narrow."], "on_the_method": {"known_error": "We have no test on magnets or on bands as narrow as its electrons' and holes', whose masses depend strongly on the functional, and whose real carriers often hop as small polarons."}}, "run_times": {"this_property": ["r²SCAN single point with band energies, 5 runs (14 atoms, 192 k-points, spin-polarised): from 20 s (bands at 1 k-point) to 76 s (bands at 320 k-points) on 16 vCPUs (Intel Xeon), summing to 3.8 min.", "BoltzTraP2, band interpolation and Boltzmann transport (14 atoms, 6 bands, 255 irreducible k-points): 4 s on 4 vCPUs (Intel Xeon).", "Together these used 61 vCPU-minutes."]}}